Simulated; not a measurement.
{"formula": "KCdAsO4", "space_group": "R-3", "property": "band gap", "method": {"name": "HSE06, without phonons or spin–orbit coupling, but for the values that name the coupling", "program": "dft", "known_error": "In our tests on crystals other than halides to which it gave 4 to 6 eV, HSE06 missed 14 measured band gaps by 0.4 eV on average, nearly always too narrow, and 28 edges of absorption by as much, either way."}, "notes": ["HSE06's band edges were sought on its k-mesh, at points where the ground state's bands lie at or near their edges, and where its own levels pointed to a narrower gap. So a place that symmetry doesn't fix is usually taken from those bands, and is only rough.", "Coordinates of k are in the reciprocal axes of the conventional cell."], "values": {"band_gap_eV": 4.15, "gap_type": "indirect", "valence_top_at": "near k = (0.65, −0.34, 0.9)", "conduction_bottom_at": "Γ", "least_direct_gap_eV": 4.23, "least_direct_gap_at": "Γ", "band_gap_with_spin_orbit_eV": 4.15}, "structure": {"cell": {"a": 5.332, "c": 29.068}, "sites": [["K", "6c", 0, 0, 0.2118], ["Cd", "6c", 0, 0, 0.3395], ["As", "6c", 0, 0, 0.065], ["O", "6c", 0, 0, 0.1223], ["O", "18f", 0.0201, 0.375, 0.6208]], "relaxed_in": "r²SCAN", "starting_structure": "a calculated one from the Open Quantum Materials Database"}, "ground_state": {"method": "r²SCAN", "program": "dft", "energy_above_hull_meV_per_atom": 0, "band_gap_eV": 3.04, "magnetic_order": "none"}, "notes_on_the_results": {"notes": ["Spin–orbit coupling doesn't change the gap in r²SCAN on this structure, and so is taken not to change HSE06's."]}, "run_times": {"this_property": ["HSE06 single point with band energies (14 atoms, 25 k-points, bands at 4 k-points): 18 s on 16 vCPUs (Intel Xeon).", "r²SCAN+SOC single point with band energies (14 atoms, 49 k-points, with a search for the band edges over many further k-points): 16 s on 16 vCPUs (AMD EPYC).", "Together these used 9.1 vCPU-minutes.", "Of these, the runs added for a study of the band edges with spin–orbit coupling (methods run: r²SCAN+SOC) used 4.3 vCPU-minutes.", "A calculation may also rest on runs that weren't added for it."]}}